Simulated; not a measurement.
{"formula": "Sc5CSe5", "space_group": "C2/m", "property": "optical response and colour of a metal", "method": {"name": "r²SCAN", "program": "dft", "known_error": "In our tests on 21 metals, its reflectance near 633 nm missed the measured one by 4 percentage points in the median, but by 19 to 28 in copper, TiN and AuAl₂, and in an earlier test by 38 in VN."}, "notes": ["The spectrum is that of independent particles, without local fields or spin–orbit coupling. The free electrons' damping isn't calculated, but taken as 0.1 eV. The transitions between bands are smeared by 0.1 eV, and their lifetimes, which would smooth peaks and dips, are left out.", "A reflectance is a flat surface's at normal incidence, and the colour is that of its mirror reflection in daylight. They and ε are means over polarisations. The film is free-standing and has that mean ε, and the sunlight is AM1.5G. The sphere is far smaller than the wavelength, and a value for a range is a mean over photon energy.", "The lowest plasmon is taken as the first energy at which ε₁ rises through zero with an ε₂ under 2, or under 5 if that zero is sharp. The strongest peak of energy loss can lie far higher."], "structure": {"cell": {"a": 11.896, "b": 5.328, "c": 7.455, "beta": 108.79}, "sites": [["Sc", "2a", 0, 0, 0], ["Sc", "4i", 0.354, 0, 0.1507], ["Sc", "4i", 0.3544, 0, 0.7036], ["C", "2b", 0, 0.5, 0], ["Se", "2d", 0, 0.5, 0.5], ["Se", "4i", 0.1655, 0, 0.8276], ["Se", "4i", 0.1758, 0, 0.3316]], "relaxed_in": "r²SCAN", "starting_structure": "a calculated one from the Alexandria database"}, "values": {"unscreened_plasma_energy_of_free_electrons_eV": 2.63, "least_unscreened_plasma_energy_over_polarisations_eV": 2.34, "polarisation_of_plasmon_and_onset": "in the direction in which the crystal conducts best", "lowest_plasmon_eV": 1.01, "interband_onset_eV": null, "width_of_clear_window_above_plasmon_eV": 0.65, "reflectance_percent": {"450 nm": 34, "550 nm": 32, "633 nm": 30, "650 nm": 29}, "permittivity_at_633_nm": {"ε1": 11, "ε2": 3.6}, "interband_ε2": {"0.5 eV": 3.3, "0.75 eV": 1.3, "1 eV": 0.6, "1.25 eV": 1.5, "1.5 eV": 1.3, "2 eV": 3.9, "3 eV": 8.8, "5 eV": 8.1}, "colour_CIELAB": {"L*": 63, "a*": 0, "b*": -3, "C*": 3}, "sunlight_absorbed_by_an_opaque_piece_percent": 69, "daylight_through_a_10_nm_film_percent": 52, "width_of_hyperbolic_range_eV": 0.04, "absorption_of_a_small_sphere_in_water_um2_per_um3": {"400 to 700 nm": 7.2, "700 to 1350 nm": 3.0}, "mean_interband_ε2_from_800_to_2500_nm": 1.3}, "ground_state": {"method": "r²SCAN", "program": "dft", "energy_above_hull_meV_per_atom": 43, "magnetic_order": "none"}, "notes_on_the_results": {"notes": ["The free electrons' plasma energy is 2.63 eV (3.0 along b, 2.5 at 49° from c and 2.3 at 30° from a). The plasmon is given for light polarised in the direction in which the crystal conducts best. With the transitions between bands, the lowest plasmon lies at 1.01 eV, where that polarisation's ε₁ rises through zero and ε₂, with the free electrons' part, is 0.93.", "Up to 8 eV, the mean ε₂ of the transitions between bands has a local peak of 9.8 at 3.3 eV. For light polarised in the direction in which the crystal conducts best, the ε₂ of the transitions between bands is already over 1 at 0.3 eV, the lowest energy that is looked at, so no onset is given. But it falls under 1 higher up. Counting only energies below 5 eV, it stays there longest from 0.52 eV, and that stretch ends at 1.66 eV. It stays under 1 from the plasmon up to 1.66 eV, which is a clear window of 0.65 eV.", "At 633 nm, depending on the polarisation, the reflectance runs from 28 to 31%, a contrast of 4 points by the unrounded values.", "Between 0.5 and 5 eV, a small sphere of it in water absorbs with its most prominent peak at 0.88 eV, where its cross-section for each volume is 26 μm² per μm³ and ε is −3.3 + 1.4i for the polarisation that absorbs most. By 5 eV that cross-section has risen further, to 40. The sphere's plasmon needs ε₁ near −3.5 and a small ε₂.", "From 6.13 eV to 8 eV, the highest that is looked at, ε₁ is negative for one polarisation and positive for another, and that is the widest of several such stretches. But to count as hyperbolic it has to be larger in size than ε₂ in both, and no such range is 0.05 eV wide. Within that stretch it comes nearest at 6.75 eV, where ε is −0.59 + 5.6i at 5° from a and 0.71 + 6.4i along b.", "The remaining notes are on the crystal's structure and ground state.", "The ground state's Fermi level lies about 0.7 eV above a gap of about 0.5 eV, with 1 electron between them for every 11 atoms."]}, "run_times": {"this_property": ["r²SCAN single point with independent-particle optics (11 atoms, 288 k-points, 161 bands, k·p interpolation between the k-points): 55 s on 16 vCPUs (AMD EPYC)."]}}